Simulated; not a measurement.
{"fragment": "AlH2(acac)", "formula": "AlC5H9O2", "abbreviations": {"acac": "acetylacetonate, C5H7O2"}, "face": "θ-CuAl₂(101)", "about": "Part of a network of reactions for the thermal atomic layer deposition of CuAl2 on itself. The slab was cut from the crystal at rev-vdW-DF2's lattice (a = 6.044, c = 4.870 Å), and is 6.3 Å thick, with its lowest 42% of atoms held and Al and Cu outermost. In rev-vdW-DF2 its surface energy is 20% above that of the lowest face that was tried, (001), at chemical potentials midway between those of the film's equilibria with its two neighbouring solids. In rev-vdW-DF2's tests of this slab with Cl, CO and an adatom, a finer k-mesh than the energies' moved an energy of adsorption by up to 0.03 eV (2.5%), a wider cell (where the site was the same) by 0.01 eV (1.1%), and more held layers by 0.11 eV (10.4%), where the percentages are of those energies' mean size. By rev-vdW-DF2's static energies this ending would take up more Al even at the film's Al-poor limit, so a lone fragment here binds to a face that would probably be partly covered. The film is taken to be this form of the crystal, though it may grow in another, or be amorphous.", "method": "Plane-wave PAW DFT. rev-vdW-DF2 made the structures and vibrations, from starts that learned potentials proposed, and r²SCAN+rVV10, optB88-vdW and RPBE are single points on those structures. optB88-vdW is close kin to rev-vdW-DF2, so their agreement shows little, and RPBE has no dispersion, so it binds large fragments too weakly. A star marks what is adsorbed. Each fragment is alone in its cell on a clean face, where a film that grows is crowded and rough. Energies are electronic, with no zero-point energy unless they say so. The slab is Al48Cu24, with its lowest 30 atoms held, in a cell of 1.41 nm² by 22.5 Å, with a dipole correction. Its k-mesh is 2×2 shifted for structures and 3×3 shifted for energies, which are extrapolated from a Gaussian smearing of 0.2 eV. Each energy had a search for lower electronic states. rev-vdW-DF2's also tested for a magnet, and the other methods have spin only where it found one. Free molecules and solids were relaxed in rev-vdW-DF2 too, in cells and meshes of their own, and each method has one cutoff for them and the slab. Atoms count as bonded within 1.22 times the sum of their covalent radii plus 0.1 Å, and hollows of different stacking aren't told apart. Wavenumbers are with the slab held still, so by the reduced mass the stretch of a bond to one of its atoms is too low, by up to about half where that atom is much the lighter.", "search": "The learned potential PET-MAD relaxed 112 starts, which were made by docking it at random sites. It then tried 96 changes to the lowest. Another learned potential relaxed 144 more starts. DFT relaxed 5 of the proposed structures.", "known_errors": ["Against 9 binding energies of H, O and small molecules on Ru, Rh and Ir, derived from measurements, the mean absolute error was 0.33 eV (29% of the mean size) in rev-vdW-DF2, 0.49 (43%) in r²SCAN+rVV10, 0.33 (29%) in optB88-vdW and 0.29 (25%) in RPBE. In rev-vdW-DF2, all of them were too strong. RPBE's error is mostly that of NH₃ and two alkanes, which it binds too weakly or not at all. In rev-vdW-DF2, 7 differences between them of over 0.2 eV (0.61 on average) were 25% off, and 100% had the right sign. So rev-vdW-DF2 missed our pass mark (0.2 eV and 25%, with differences under 50% off and 85% right in sign). Trends between faces are barely tested. No measured case had a halogen, a precursor or a large ligand, or was on Mo or a compound.", "In all 26 whole reactions that were checked against tabulated enthalpies (of metal halides, carbonyls and RuO₄), all four methods put the way from the gaseous precursor to the film too far uphill, by a mean 1.6 to 1.9 eV a molecule (47% to 57% of the mean size). Their spread doesn't show this error, and how it's shared among the steps is unknown.", "A random 75 early fragments were searched again, about three times as hard and from another seed. In rev-vdW-DF2 that found a state over 0.1 eV lower (3% of a mean formation energy) in 6 of them, by at most 0.8 eV. The larger ones among them had had about 50 to 65 starts on PET-MAD, where later ones have 112."], "first_starts_that_became_something_else_on_PET-MAD": {"AlH(acac)* + H*": 25}, "adsorption_energy_eV": {"reaction": "AlH2(acac)(g) → AlH2(acac)*", "rev-vdW-DF2": -1.55, "r²SCAN+rVV10": -1.86, "optB88-vdW": -1.64, "RPBE": 0.08, "range": "1.94 eV, 151% of their mean size (0.31 eV without RPBE)", "signs": "differ, but only by RPBE's"}, "formation_energy_eV": {"reaction": "Al(solid) + 5 CH4(g) + 2 H2O(g) → AlH2(acac)* + 7.5 H2(g)", "rev-vdW-DF2": 2.68, "r²SCAN+rVV10": 3.06, "optB88-vdW": 2.25, "RPBE": 5.26, "range": "3.01 eV, 91% of their mean size (0.81 eV without RPBE)", "signs": "agree"}, "desorption": {"about": "Whole, by detailed balance with an ideal gas, assuming that every collision sticks with no barrier, on 15 sites a nm². It may react sooner. The adsorbate's atoms vibrate harmonically on a rigid slab, with imaginary modes and those under 50 cm⁻¹ raised to that, which understates the entropy of what is loosely bound.", "°C": [200, 300, 400], "rev-vdW-DF2_zero_point_change_on_adsorbing_eV": -0.01, "free_energy_of_adsorption_at_10_Pa_eV": {"rev-vdW-DF2": [-0.03, 0.29, 0.61], "r²SCAN+rVV10": [-0.34, -0.02, 0.29], "optB88-vdW": [-0.11, 0.21, 0.52]}, "log10_rate_constant_per_s": {"rev-vdW-DF2": [3.6, 6.4, 8.3], "r²SCAN+rVV10": [0.2, 3.6, 6.0], "optB88-vdW": [2.6, 5.6, 7.7], "range": [3.4, 2.8, 2.3]}, "unbound_at_this_structure_or_too_weakly_bound_for_a_rate_in": ["RPBE"]}, "in_rev-vdW-DF2": {"bonded": "Al to 2 Al and 1 Cu; C to 1 Al; O to 1 Al (×2); H to 1 Cu", "bonds_to_the_slab_Å": {"Al1–Cu(s)": [2.48], "Al1–Al(s)": [3.05, 3.09], "C6–Al(s)": [2.11], "O7–Al(s)": [1.92], "O15–Al(s)": [1.94], "H16–Cu(s)": [1.6]}, "own_bonds_Å": {"C2–C6": 1.52, "Al1–O7": 1.84, "C6–O7": 1.48, "C6–C8": 1.48, "C8–C10": 1.35, "C10–C11": 1.49, "Al1–O15": 1.85, "C10–O15": 1.41, "Al1–H16": 1.81, "Al1–H17": 1.58}, "bader_charge_e": -1.43, "bader_charges_e": {"Al1": 2.31, "C2": 0.02, "C6": -0.11, "O7": -1.44, "C8": -0.06, "C10": 0.39, "C11": 0.04, "O15": -1.45}, "work_function_eV": {"clean": 4.6, "with_it": 4.22}, "d_band_centre_of_the_bonded_atoms_when_clean_eV": -3.3, "largest_move_of_a_slab_atom_Å": 0.43, "wavenumbers_cm-1": "78 82 125 130 175 184 188 218 233 234 260 301 344 359 397 463 470 517 561 571 591 604 717 753 821 857 923 989 1001 1013 1020 1054 1147 1166 1284 1350 1363 1409 1418 1430 1432 1453 1623 1914 2904 2908 2963 2971 2995 3033 3065", "poses_and_their_eV_above_it_on_the_structures_mesh": [["Al to 2 Al and 1 Cu; C to 1 Al; O to 1 Al (×2); H to 1 Cu", 0.0], ["Al to 2 Al and 1 Cu; C to 1 Al; O to 1 Al (×2); C to 1 Cu; H to 1 Cu", 0.1], ["Al to 1 Al; C to 1 Cu; O to 1 Al (×2); H to 1 Al", 0.16], ["Al to 2 Al and 1 Cu; O to 1 Al (×2); C to 1 Cu; H to 1 Cu", 0.16], ["Al to 1 Al and 1 Cu; C to 1 Cu; O to 1 Al; C to 1 Al; H to 1 Al and 1 Cu", 0.23]], "structure_Å": "Al1 0.00 0.00 1.99; C2 -2.86 -2.48 2.67; H3 -3.93 -2.54 2.92; H4 -2.58 -3.42 2.16; H5 -2.28 -2.41 3.60; C6 -2.59 -1.28 1.77; O7 -1.16 -1.29 1.39; C8 -3.01 -0.01 2.41; H9 -3.97 -0.08 2.92; C10 -2.44 1.22 2.43; C11 -2.99 2.42 3.11; H12 -3.98 2.22 3.53; H13 -2.31 2.76 3.91; H14 -3.08 3.26 2.39; O15 -1.17 1.42 1.85; H16 1.13 1.11 1.11; H17 0.59 -0.26 3.43; Al(s) -0.52 -1.94 -0.30; Cu(s) 0.88 0.39 -0.30; Al(s) -0.94 2.27 0.12; Al(s) -3.68 -1.36 -0.04"}, "run_times": ["a search for a fragment's poses with the learned potential PET-MAD (89 atoms): 844 s on 16 vCPUs (AMD EPYC).", "relaxations with a learned potential, and not DFT (89 atoms): 16 s on one shared H100.", "rev-vdW-DF2 relaxation of a slab, 6 runs (72 to 89 atoms): 53 to 508 s each on 16 vCPUs (AMD EPYC, Intel Xeon).", "rev-vdW-DF2 single point on a slab, with a search for lower electronic states, 3 runs (72 to 89 atoms): 18 to 437 s each on 16 vCPUs (AMD EPYC, Intel Xeon).", "r²SCAN+rVV10 single point on a slab, with a search for lower electronic states, 2 runs (72 to 89 atoms): 152 to 618 s each on 16 vCPUs (Intel Xeon).", "optB88-vdW single point on a slab, with a search for lower electronic states, 2 runs (72 to 89 atoms): 28 to 47 s each on 16 vCPUs (AMD EPYC).", "RPBE single point on a slab, with a search for lower electronic states, 2 runs (72 to 89 atoms): 21 to 32 s each on 16 vCPUs (AMD EPYC).", "rev-vdW-DF2 force constants of an adsorbate by finite differences in the DFT code, 3 runs (89 atoms): 417 to 905 s each on 16 vCPUs (AMD EPYC, Intel Xeon)."]}